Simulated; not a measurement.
{"formula": "YScAgZn", "space_group": "F-43m", "property": "orbital make-up of the electronic states", "method": {"name": "r²SCAN, with Löwdin's projections of the states", "program": "our DFT code", "known_error": "In our tests on 61 crystals, our DFT code and VASP agreed within 0.05 eV on a centre and 1 point on a share nine times in ten, but another choice of orbitals often changes a share by 10 to 60% of itself, and typically moves a centre by 0.1 eV, or by 0.3 for an early metal's d and 0.7 for a metal's p."}, "notes": ["Our DFT code projects the states on free atoms' orbitals, made orthogonal by Löwdin's method, and our own script averages over energy, so counts and shares are approximate.", "A shell's centre is the mean energy of the middle 80% of its filled states, over all its element's atoms, and its marks are the means around their 10% and 90% points. Its count includes its share of the bonds, so a formally empty shell has one too.", "In our tests against measurement (in arXiv:1505.05245 and arXiv:2007.11150), r²SCAN put the d states of Zn and Cd 1.6 to 3.2 eV too high.", "Energies are from the Fermi level, and states are counted down to −12 eV, or −17 for Y 4d, Sc 3d and Zn 3d. A shell may have gaps between its marks, so its centre is a mean and needn't be a level. Weight in a distant band can pull a mark far out, and the centre too.", "Densities of states are of both spins, and are converged to about 5%, except beside narrow peaks and in dips. Those at the Fermi level are averaged over about 0.1 eV, so beside a steep edge they take in its tail.", "The rest of the states lies in shells that aren't named, such as most elements' outer s, or in no orbital, as between the atoms. Most metals' empty p shells aren't projected on, so their neighbours' counts and shares take in part of that weight.", "The d shells of Y and Sc are wide enough to take in part of the neighbours' states, so their weight in the filled states and at the Fermi level can be too high."], "values": {"filled_shells": {"Y 4d": {"electrons_per_atom": 2.5, "centre_eV": -1.91, "lower_mark_eV": -5.2, "upper_mark_eV": -0.3}, "Sc 3d": {"electrons_per_atom": 1.8, "centre_eV": -1.52, "lower_mark_eV": -4.6, "upper_mark_eV": -0.2}, "Ag 4d": {"electrons_per_atom": 9.7, "centre_eV": -5.29, "lower_mark_eV": -5.6, "upper_mark_eV": -4.9}, "Zn 3d": {"electrons_per_atom": 9.9, "centre_eV": -7.19, "lower_mark_eV": -7.2, "upper_mark_eV": -7.2}}, "states_at_the_fermi_level_per_eV_per_atom": 0.76, "mean_states_per_eV_per_atom_in_ranges_from_the_fermi_level": {"−1.5 to 0 eV": 0.67, "−0.3 to 0 eV": 0.68, "0 to 0.3 eV": 0.8, "0 to 1.5 eV": 1.0}, "shares_at_the_fermi_level_percent": {"Sc 3d": 34, "Y 4d": 34, "Ag 4d": 3, "the rest": 29}, "states_at_the_fermi_level_per_eV_per_atom_of_its_element": {"Y 4d": 1.02, "Sc 3d": 1.04, "Ag 4d": 0.089, "Zn 3d": 0.011}}, "structure": {"cell": {"a": 6.99}, "sites": [["Y", "4a", 0, 0, 0], ["Sc", "4b", 0.5, 0.5, 0.5], ["Ag", "4c", 0.25, 0.25, 0.25], ["Zn", "4d", 0.75, 0.75, 0.75]], "relaxed_in": "r²SCAN", "starting_structure": "a calculated one from the Alexandria database"}, "ground_state": {"method": "r²SCAN", "program": "our DFT code", "energy_above_hull_meV_per_atom": 46, "magnetic_order": "none"}, "notes_on_the_results": {"notes": ["Within 1.5 eV of the Fermi level the density of states, per eV and atom and averaged over about 0.1 eV, is highest (1.81) at +0.40 eV. It stays above half of that from +0.23 to +0.58 eV. Within 1.5 eV of the Fermi level it is lowest (0.19) at +0.80 eV."]}, "run_times": {"this_property": ["Our DFT code, r²SCAN single point with density of states (4 atoms, 9×9×9 k-mesh, 16×16×16 k-mesh for the density of states): 21 s on 4 vCPUs (AMD EPYC)."]}}